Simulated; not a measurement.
{"step": "Ir(CH2CHCH2)(CH2CHCH)* → Ir(CH2CHCH2)* + CH2CHCH*", "face": "Ir(111)", "about": "Part of a network of reactions for the thermal atomic layer deposition of Ir on itself. The slab was cut from the crystal at rev-vdW-DF2's lattice (a = 3.859 Å), and is 11.1 Å thick, with its lowest 67% of atoms held. In rev-vdW-DF2's tests of this slab with Cl, CO and an adatom, a finer k-mesh than the energies' moved an energy of adsorption by up to 0.02 eV (1.0%), a wider cell (where the site was the same) by 0.05 eV (2.3%), and more held layers by 0.06 eV (2.9%), where the percentages are of those energies' mean size.", "method": "Plane-wave PAW DFT in our DFT code. rev-vdW-DF2 made the structures and vibrations, from starts that learned potentials proposed, and r²SCAN+rVV10, optB88-vdW and RPBE are single points on those structures. optB88-vdW is close kin to rev-vdW-DF2, so their agreement shows little, and RPBE has no dispersion, so it binds large fragments too weakly. A star marks what is adsorbed. Each fragment is alone in its cell on a clean face, where a film that grows is crowded and rough. Energies are electronic, with no zero-point energy unless they say so. The slab is Ir96, with its lowest 64 atoms held, in a cell of 1.03 nm² by 30 Å, with a dipole correction. Its k-mesh is 2×2 shifted for structures and 3×3 shifted for energies, which are extrapolated from a Gaussian smearing of 0.2 eV. Each energy had a search for lower electronic states. rev-vdW-DF2's also tested for a magnet, and the other methods have spin only where it found one. Wavenumbers are with the slab held still, so by the reduced mass the stretch of a bond to one of its atoms is too low, by up to about half where that atom is much the lighter. Reactants and products are each at their lowest found, and apart, from runs that aren't among those timed here. Atoms count as bonded within 1.22 times the sum of their covalent radii plus 0.1 Å, and hollows of different stacking aren't told apart.", "search": "The learned potential PET-MAD began 32 scans, and refined the lowest, which it also tried at 24 other places. Another learned potential climbed from 32 copies of the lowest tops. DFT tried 4 of the lowest paths, and a lower one may exist. Moves between sites and conformers are taken to be faster than the step. One calculator jumped between all these structures, which is the likely cause of any warning on its trajectory's energy.", "known_errors": ["Against 15 barriers of small molecules on Ru, Rh, Ir and NiAl, derived from measurements (three are those of functionals that match molecular beams, one of them RPBE), the mean absolute error was 0.41 eV (46% of the mean size) in rev-vdW-DF2, 0.50 (55%) in r²SCAN+rVV10, 0.35 (39%) in optB88-vdW and 0.16 (18%) in RPBE. On average rev-vdW-DF2 put the 7 from the gas 0.56 eV (77%) too low, the 5 splittings on the surface 0.29 eV (31%) too low and the 3 recombinations 0.28 eV (22%) too high. In rev-vdW-DF2, 29 differences between them of over 0.2 eV (0.87 on average) were 58% off, and 86% had the right sign. So rev-vdW-DF2 missed our pass mark (0.2 eV and 25%, with differences under 50% off and 85% right in sign). RPBE met it. Trends between faces are barely tested. No measured case had a halogen, a precursor or a large ligand, or was on Mo or a silicide.", "In all 26 whole reactions that were checked against tabulated enthalpies (of metal halides, carbonyls and RuO₄), all four methods put the way from the gaseous precursor to the film too far uphill, by a mean 1.6 to 1.9 eV a molecule (47% to 57% of the mean size). Their spread doesn't show this error, and how it's shared among the steps is unknown.", "A random 162 steps were searched again on PET-MAD alone, about three times as hard and from another seed. In rev-vdW-DF2 its top was over 0.1 eV lower (about 14% of a typical barrier) in 24, and that much higher in 11. Only 10 of the lower ones were converged saddles that lead to the products, and those were at most 0.5 eV lower.", "As a test of the program alone, VASP made r²SCAN+rVV10 single points on the same structures for 1099 steps of smaller fragments without spin. Its barriers differed from our DFT code's by a mean 0.004 eV (0.6% of their mean size), and by at most 0.03."], "outcome": "The top is a saddle that was converged on DFT's forces, with a negative curvature along its mode. DFT relaxations from its two sides gave the structures before and after it. Those could stop at 0.05 eV/Å, so either may be a shelf and no true minimum.", "top_above_the_reactants_eV": {"rev-vdW-DF2": 0.47, "r²SCAN+rVV10": 0.56, "optB88-vdW": 0.48, "RPBE": 0.3, "range": "0.26 eV, 57% of their mean size (0.09 eV without RPBE)"}, "reaction_energy_eV": {"rev-vdW-DF2": 0.07, "r²SCAN+rVV10": 0.1, "optB88-vdW": 0.12, "RPBE": -0.21, "range": "0.33 eV, 264% of their mean size (0.05 eV without RPBE)", "signs": "differ, but only by RPBE's"}, "rates": {"about": "By transition-state theory, at kT/h over the highest in free energy of the top and the two sides, with no tunnelling, diffusion or count of equivalent paths. Where two fragments meet, a constant is per site, and is to be multiplied by both coverages. The adsorbate's atoms vibrate harmonically on a rigid slab, with imaginary modes and those under 50 cm⁻¹ raised to that, which understates the entropy of what is loosely bound.", "°C": [200, 300, 400], "forward": {"rev-vdW-DF2_zero_point_change_to_the_top_eV": -0.03, "rev-vdW-DF2_prefactor_over_the_top_at_300_°C_per_s": "2.5e+13", "log10_rate_constant_per_s": {"rev-vdW-DF2": [8.6, 9.5, 10.1], "r²SCAN+rVV10": [7.7, 8.7, 9.4], "optB88-vdW": [8.5, 9.4, 10.0], "RPBE": [10.5, 11.1, 11.5], "range": [2.8, 2.4, 2.1], "range_without_RPBE": [0.9, 0.8, 0.7]}}, "backward": {"rev-vdW-DF2_zero_point_change_to_the_top_eV": -0.01, "rev-vdW-DF2_prefactor_over_the_top_at_300_°C_per_s": "4.2e+12", "log10_rate_constant_per_s": {"rev-vdW-DF2": [8.4, 9.1, 9.7], "r²SCAN+rVV10": [7.8, 8.6, 9.2], "optB88-vdW": [8.8, 9.5, 10.0], "RPBE": [7.4, 8.3, 8.9], "range": [1.4, 1.2, 1.1], "range_without_RPBE": [1.0, 0.9, 0.8]}}}, "in_rev-vdW-DF2": {"apart": {"Ir(CH2CHCH2)(CH2CHCH)*": "Ir to 3 Ir; C to 1 Ir (×4)", "Ir(CH2CHCH2)*": "Ir to 3 Ir", "CH2CHCH*": "C to 2 Ir; C to 1 Ir (×2)"}, "along_the_path": {"before": {"eV_against_the_top_on_the_structures_mesh": -0.36, "parting_Ir1–C10_Å": 2.11, "bonded": "Ir to 3 Ir; C to 1 Ir (×3)"}, "top": {"eV_against_the_top_on_the_structures_mesh": 0.0, "parting_Ir1–C10_Å": 2.75, "bonded": "Ir to 3 Ir; C to 2 Ir; C to 1 Ir (×2)"}, "after": {"eV_against_the_top_on_the_structures_mesh": -0.14, "parting_Ir1–C10_Å": 3.46, "bonded": "Ir to 3 Ir; C to 2 Ir; C to 1 Ir (×2)"}}, "at_the_top": {"bonds_to_the_slab_Å": {"Ir1–Ir(s)": [2.49, 2.65, 2.69], "C10–Ir(s)": [2.02, 2.38], "C12–Ir(s)": [2.23], "C14–Ir(s)": [2.11]}, "own_bonds_Å": {"Ir1–C2": 2.14, "Ir1–C5": 2.12, "C2–C5": 1.43, "Ir1–C7": 2.13, "C5–C7": 1.43, "C10–C12": 1.44, "C12–C14": 1.49}, "bader_charge_e": -0.08, "bader_charges_e": {"Ir1": 0.26, "C2": -0.13, "C5": -0.07, "C7": -0.1, "C10": -0.23, "C12": -0.07, "C14": -0.1}, "work_function_eV": {"clean": 5.75, "with_it": 4.49}, "d_band_centre_of_the_bonded_atoms_when_clean_eV": -2.13, "largest_move_of_a_slab_atom_Å": 0.17, "wavenumbers_cm-1": "161i 44 68 78 95 110 140 166 180 359 376 403 412 462 529 549 594 709 717 755 797 875 886 909 914 924 944 995 1025 1045 1112 1161 1189 1200 1325 1361 1384 1437 1441 2898 2967 2985 2990 2995 3007 3061 3084 3094", "structure_Å": "Ir1 0.00 0.00 2.13; C2 0.73 -0.38 4.10; H3 0.64 0.58 4.64; H4 1.70 -0.87 4.21; C5 -0.44 -1.16 3.84; H6 -0.38 -2.24 3.70; C7 -1.60 -0.42 3.46; H8 -2.47 -0.96 3.06; H9 -1.85 0.52 3.96; C10 2.13 1.72 1.79; H11 2.94 1.21 2.31; C12 1.82 3.06 2.18; H13 2.48 3.54 2.93; C14 0.40 3.51 2.13; H15 -0.29 2.79 2.60; H16 0.25 4.51 2.55; Ir(s) -1.39 1.03 0.07; Ir(s) 0.01 -1.39 0.06; Ir(s) 1.35 0.99 0.07; Ir(s) 2.73 3.36 0.17; Ir(s) -0.04 3.43 0.06"}}, "run_times": ["a search for a fragment's poses with the learned potential PET-MAD (112 atoms): 1,125 s on 16 vCPUs (AMD EPYC).", "a search for a step's saddles with the learned potential PET-MAD (112 atoms): 928 s on 16 vCPUs (Intel Xeon).", "rev-vdW-DF2 search for a saddle and its ends in our DFT code, with the learned potential PET-MAD choosing the steps, 2 runs (112 atoms): 1,135 to 3,859 s each on 16 vCPUs (AMD EPYC, Intel Xeon).", "rev-vdW-DF2 relaxation of a slab in our DFT code (96 atoms): 58 s on 16 vCPUs (AMD EPYC).", "rev-vdW-DF2 single point on a slab in our DFT code, with a search for lower electronic states, 3 runs (96 to 112 atoms): 37 to 807 s each on 16 vCPUs (AMD EPYC).", "r²SCAN+rVV10 single point on a slab in our DFT code, with a search for lower electronic states, 2 runs (96 to 112 atoms): 276 to 332 s each on 16 vCPUs (AMD EPYC).", "optB88-vdW single point on a slab in our DFT code, with a search for lower electronic states, 2 runs (96 to 112 atoms): 70 to 158 s each on 16 vCPUs (AMD EPYC).", "RPBE single point on a slab in our DFT code, with a search for lower electronic states, 2 runs (96 to 112 atoms): 52 to 114 s each on 16 vCPUs (AMD EPYC, Intel Xeon).", "searches for saddles and their ends with a learned potential, and not DFT (112 atoms): 21 s on one shared H100.", "rev-vdW-DF2 force constants of an adsorbate by finite differences in our DFT code, 3 runs (112 atoms): 1,050 to 1,606 s each on 16 vCPUs (AMD EPYC, Intel Xeon)."]}